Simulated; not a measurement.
{"formula": "LaIr2Ge2", "space_group": "I4/mmm", "property": "plasma frequency and Fermi velocity", "method": {"name": "r²SCAN", "program": "The DFT code and BoltzTraP2 26.3.1", "known_error": "In our tests on 28 metals, its plasma frequencies missed the measured ones by 13% in the median and were mostly too high, most of all in the magnets Fe and FeSn, at 1.7 and 2.6 times the measured."}, "notes": ["BoltzTraP2 interpolated the bands from 210 irreducible k-points. The sums over the Fermi surface are at 300 K, without spin–orbit coupling. The plasma frequency is Drude's, unscreened. All electrons are taken to have one mean free path λ, which isn't calculated. Correlations that make electrons heavier are left out."], "caution": "The crystal's structure or ground state is in some doubt; see the notes after the results.", "values": {"plasma_frequency_eV": 4.08, "rms_fermi_velocity_1e5_m_per_s": 6.3, "resistivity_times_mean_free_path_1e-16_ohm_m2": 19.1, "lowest_plasma_frequency_eV": 3.1, "highest_plasma_frequency_eV": 5.53, "resistivity_times_mean_free_path_along_best_axis_1e-16_ohm_m2": 10.9, "resistivity_times_mean_free_path_along_worst_axis_1e-16_ohm_m2": 30.7}, "structure": {"cell": {"a": 4.197, "c": 10.633}, "sites": [["La", "2a", 0, 0, 0], ["Ir", "4d", 0, 0.5, 0.25], ["Ge", "4e", 0, 0, 0.3729]], "relaxed_in": "r²SCAN", "starting_structure": "a calculated one from the Alexandria database"}, "ground_state": {"method": "r²SCAN", "program": "dft", "energy_above_hull_meV_per_atom": 10, "magnetic_order": "none"}, "notes_on_the_results": {"notes": ["The plasma frequency is 3.10 eV in the ab plane and 5.53 along c, with a root mean square of 4.08. On their own k-mesh, these sums have 0.30 states per eV and atom at the Fermi level.", "The resistivity times λ is 30.7 × 10⁻¹⁶ Ω m² in the ab plane and 10.9 along c, with a harmonic mean of 19.1.", "The remaining notes are on the crystal's structure and ground state.", "The crystal lies 10 meV per atom above another structure of this formula, one from the Materials Project in space group P4/nmm."]}, "run_times": {"this_property": ["r²SCAN single point with band energies, 3 runs (5 atoms, 512 k-points): from 10 s (bands at 89 k-points) to 24 s (bands at 320 k-points) on 4 vCPUs (AMD EPYC), summing to 52 s.", "BoltzTraP2, band interpolation and Boltzmann transport, 2 runs (5 atoms, 3 bands): 5 s (89 irreducible k-points) and 5 s (210 irreducible k-points) on 4 vCPUs (AMD EPYC).", "Together these used 4.1 vCPU-minutes."]}}